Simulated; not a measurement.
{"formula": "SrCrO4", "space_group": "I4_1/a", "property": "relaxed structure and formation energy", "method": {"name": "r²SCAN", "program": "dft", "known_error": "On oxides and halides in our tests, it missed measured formation enthalpies by 0.07 eV per atom and volumes by 1% on average. Its competing phases and elements may have used any of our builds. Put on one zero, their energies agreed within 0.13 meV per atom in nine of ten, but about one magnetic run in fifty ended in another state."}, "notes": ["A learned potential took the relaxation's first steps, and DFT finished it. No distortion of lower symmetry was looked for, except any that an order of spins or orbitals brings, so the crystal may be unstable against one.", "The hull is built from a list of measured and predicted phases of these elements, in the same method. Most of those were relaxed by a learned potential and then loosely by DFT, which in a few left the potential's cell as it was.", "In our tests the cohesive energies of 22 transition metals missed by 0.4 eV per atom on average, and a compound carries its elements' errors in proportion.", "The formation energy is relative to fcc Sr (ferromagnetic in r²SCAN, unlike the real metal; the moments lower that metal by about 8 meV per Sr atom), antiferromagnetic bcc Cr and O₂ molecules.", "In a chromate or an alkali metal's vanadate, the gap in r²SCAN can be too wide, as four were by 15 to 23% in our tests."], "caution": "Some of these results are doubtful; see the notes after them.", "structure": {"origin_choice": 2, "cell": {"a": 5.189, "c": 12.325}, "sites": [["Sr", "4a", 0, 0.25, 0.125], ["Cr", "4b", 0, 0.25, 0.625], ["O", "16f", 0.1067, 0.0101, 0.6995]], "relaxed_in": "r²SCAN", "before_relaxation": {"source": "a calculated one from the Open Quantum Materials Database", "space_group": "I4_1/a", "origin_choice": 2, "cell": {"a": 5.134, "c": 12.215}, "sites": [["Sr", "4a", 0, 0.25, 0.125], ["Cr", "4b", 0, 0.25, 0.625], ["O", "16f", 0.1105, 0.0061, 0.701]]}}, "values": {"formation_energy_eV_per_atom": -2.539, "energy_above_hull_meV_per_atom": 14, "cohesive_energy_eV_per_atom": 5.31, "band_gap_eV": 2.72, "gap_is_direct": false, "least_direct_gap_eV": 2.79, "density_g_per_cm3": 4.08, "volume_Å3_per_atom": 13.83, "magnetic_order": "none", "dimensions_of_bonding": 3, "is_polar": false, "nearest_neighbours_Å": {"Cr–O": 1.64, "Sr–O": 2.61}, "neighbours": {"Sr": "8 O at 2.61 Å [SrO₈ triangular dodecahedron]", "Cr": "4 O at 1.64 Å [CrO₄ tetrahedron]", "O": "1 Cr at 1.64 Å and 2 Sr at 2.61 Å"}, "shortest_distances_of_other_pairs_Å": {"Sr–Cr": 3.67}, "lowest_mixture_of_other_formulas": [{"formula": "Sr3Cr2O8", "space_group": "P2/c", "share_of_atoms": 0.542, "formation_energy_eV_per_atom": -2.711, "structure_is_from": "the Materials Project"}, {"formula": "SrCr2O7", "space_group": "P4_2/nmc", "share_of_atoms": 0.417, "formation_energy_eV_per_atom": -2.206, "structure_is_from": "the Materials Project"}, {"formula": "O2", "space_group": "C2/m", "share_of_atoms": 0.042, "formation_energy_eV_per_atom": -0.028, "structure_is_from": "the Materials Project"}], "energy_above_that_mixture_meV_per_atom": -150}, "measured": ["Measured on SrCrO4 (monazite-type, P21/c): band gap 2.45 eV (optical absorption).", "Measured on SrCrO4 (P21/c): band gap 2.44 eV.", "Measured on SrCrO4 (monoclinic, P21/c): density 3.9 g/cm³ (288 K).", "Measured on SrCrO4 (monoclinic, P21/c): density 3.895 g/cm³ (288 K).", "Measured on SrCrO4 (monoclinic, P21/c): formation enthalpy -1435 kJ/mol.", "Measured on SrCrO4 (P21/c): volume 14.26 Å³/atom (diffraction)."], "notes_on_the_results": {"notes": ["Through its 8 O, Sr shares edges with 4 Sr, and corners with 8 Cr. Through its 4 O, Cr shares corners with 8 Sr.", "The crystal lies 14 meV per atom above another structure of this formula, a measured one (COD 9014695) in space group P2_1/c. That structure has a formation energy of −2.553 eV per atom and 14.3 Å³ per atom, and is listed with 24 atoms in its primitive cell. On its own mesh of k-points, that structure's gap is 3.1 eV in r²SCAN.", "No moments survive from a start with parallel spins.", "The band gap is indirect, from a point near k = (0.21, 0.1, 0.01) to Γ. At their nearest, the two edges' k-points lie 0.29 Å⁻¹ apart. The least direct gap lies at a point near k = (0.09, 0.04, 0). Here k is in the reciprocal axes of the conventional cell."]}, "run_times": {"relaxation_and_ground_state": ["r²SCAN single point, 2 runs (12 atoms): 8 s (75 k-points, spin-polarised) and 9 s (245 k-points) on 4 vCPUs (AMD EPYC).", "r²SCAN relaxation (12 atoms, 75 k-points, 5 steps): 8 s on 4 vCPUs (AMD EPYC).", "r²SCAN single point with band energies, 4 runs (12 atoms, 75 k-points): from 7 s (bands at 15 k-points) to 11 s (bands at 81 k-points) on 4 vCPUs (AMD EPYC), summing to 34 s.", "Together these used 3.9 vCPU-minutes."]}}